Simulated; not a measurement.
{"formula": "Co3Se4O10Cl2", "space_group": "C2/m", "property": "phonon spectrum", "method": {"name": "harmonic phonons by finite displacements in r²SCAN+U", "program": "The DFT code for the forces and phonopy 4.13 for the interpolation, with our own scripts for the force constants and sums", "known_error": "In our tests of r²SCAN on magnetic insulators, mostly with a U, the highest optical frequency at Γ, without any longitudinal shift, was typically 1% from the measured one and at worst 35% (17 crystals), and the entropy, which lacks the spins' part, up to 22% too low (4)."}, "notes": ["The force constants are from frozen waves at 6 distinct wavevectors, on a superlattice that is at least 11 Å across.", "Its magnetic state has less symmetry than its space group, as has any distortion that comes with it, which can split modes, and where it makes two kinds of one named point, the softer is listed.", "The LO–TO splitting is from Born charges and ε∞ found by perturbation theory with PBEsol+U, on the crystal as relaxed in PBEsol+U, with a U of 3.32 eV on Co, so the longitudinal modes and the highest frequency are less sure than the rest.", "The optical frequencies at Γ are without the shift of the longitudinal modes.", "The sums over the modes are given whether or not the crystal survives to each temperature, and leave out anharmonicity, thermal expansion and the spins' part.", "The forces are those of its calculated ferrimagnetic order at 0 K.", "An instability between the calculated wavevectors could be missed, as could a weak one to a uniform strain.", "The Debye temperature is that of a Debye spectrum with the same mean frequency, and can lie far from the usual one, which rests on the sound waves.", "Wavevectors q are in the reciprocal axes of the conventional cell. After ≡ comes the shortest equivalent one.", "The remaining notes are on the crystal's structure and ground state.", "In our tests on oxides, the gap in r²SCAN with a U missed measured ones by 0.5 eV on average, and was about as often too wide as too narrow.", "r²SCAN+U can choose the wrong magnetic order, or give one to a crystal that really has none."], "caution": "Some of these results are doubtful; see the notes after them.", "structure": {"cell": {"a": 7.261, "b": 13.992, "c": 5.88, "beta": 107.32}, "sites": [["Co", "2a", 0, 0, 0], ["Co", "4h", 0, 0.1285, 0.5], ["Se", "8j", 0.1521, 0.3386, 0.7749], ["Cl", "4i", 0.2103, 0, 0.7482], ["O", "4h", 0, 0.387, 0.5], ["O", "8j", 0.1403, 0.1085, 0.2363], ["O", "8j", 0.1877, 0.2253, 0.7126]], "relaxed_in": "r²SCAN+U (U = 2.3 eV on Co)", "starting_structure": "a calculated one from the Materials Project"}, "values": {"has_imaginary_modes": false, "highest_frequency_cm-1": 906, "optical_frequencies_at_gamma_cm-1": [68, 72, 85, 90, 96, 98, 107, 116, 133, 134, 136, 139, 151, 162, 164, 168, 171, 184, 186, 198, 203, 207, 208, 226, 231, 232, 238, 250, 266, 280, 280, 283, 299, 314, 358, 358, 397, 403, 440, 461, 464, 466, 475, 489, 579, 597, 736, 743, 758, 759, 835, 845, 848, 867], "highest_longitudinal_frequency_at_gamma_cm-1": 901, "frequencies_at_zone_boundary_cm-1": {"q = (1, 0, 0) ≡ (0, 1, 0)": [26, 50, 52, 78, 79, 82, 88, 90, 100, 109, 112, 122, 133, 139, 143, 155, 165, 172, 173, 174, 175, 186, 197, 201, 208, 222, 227, 229, 241, 250, 252, 267, 267, 284, 290, 306, 310, 355, 362, 399, 402, 444, 453, 458, 477, 482, 492, 568, 611, 726, 752, 752, 791, 837, 842, 847, 906], "q = (0, 0, 1/2)": [35, 52, 70, 76, 83, 84, 97, 99, 101, 104, 125, 130, 131, 138, 139, 142, 148, 162, 170, 175, 187, 191, 195, 199, 206, 215, 221, 226, 234, 243, 256, 264, 271, 274, 286, 291, 312, 365, 386, 399, 402, 438, 457, 470, 474, 485, 492, 584, 650, 733, 743, 752, 756, 842, 849, 851, 859], "q = (1/2, 1/2, 1/2)": [38, 47, 74, 76, 81, 84, 87, 90, 100, 101, 111, 121, 134, 140, 146, 149, 150, 156, 164, 180, 181, 193, 197, 198, 212, 219, 225, 236, 238, 251, 255, 265, 265, 277, 284, 312, 315, 355, 359, 404, 407, 442, 451, 464, 479, 483, 486, 588, 600, 740, 741, 760, 763, 842, 843, 858, 862], "q = (1, 0, 1/2) ≡ (0, 1, 1/2)": [45, 61, 64, 70, 84, 91, 93, 100, 104, 123, 125, 126, 135, 137, 141, 145, 146, 170, 170, 181, 183, 184, 189, 198, 211, 218, 227, 228, 229, 247, 258, 266, 271, 272, 292, 294, 297, 368, 379, 391, 403, 446, 455, 461, 467, 489, 494, 595, 614, 722, 749, 762, 771, 841, 854, 855, 857], "q = (1/2, 1/2, 0)": [46, 52, 60, 64, 70, 90, 91, 103, 111, 112, 120, 123, 130, 139, 148, 151, 155, 160, 163, 177, 179, 188, 194, 195, 209, 220, 226, 230, 234, 247, 256, 266, 271, 285, 286, 294, 302, 375, 376, 396, 399, 441, 458, 466, 475, 478, 483, 605, 630, 743, 749, 760, 781, 838, 838, 865, 867]}, "dispersion_cm-1": {"(ζ, 0, 0)": {"ζ = 0": [0, 0, 0, 72, 72, 85, 90, 96, 99, 107, 116, 133, 134, 136, 139, 151, 162, 163, 168, 172, 184, 186, 201, 203, 207, 208, 230, 232, 238, 244, 251, 267, 280, 280, 283, 299, 314, 358, 377, 397, 403, 440, 461, 464, 466, 475, 489, 597, 657, 743, 757, 759, 780, 835, 845, 848, 867], "ζ = 1/2*": [47, 52, 63, 66, 74, 74, 96, 101, 105, 111, 124, 126, 134, 141, 148, 151, 154, 159, 159, 178, 181, 186, 197, 197, 206, 219, 227, 227, 236, 248, 254, 267, 275, 277, 291, 292, 303, 373, 378, 395, 399, 441, 458, 466, 475, 478, 483, 603, 633, 743, 750, 757, 786, 838, 839, 856, 873], "ζ = 1": [26, 50, 52, 78, 79, 82, 88, 90, 100, 109, 112, 122, 133, 139, 143, 155, 165, 172, 173, 174, 175, 186, 197, 201, 208, 222, 227, 229, 241, 250, 252, 267, 267, 284, 290, 306, 310, 355, 362, 399, 402, 444, 453, 458, 477, 482, 492, 568, 611, 726, 752, 752, 791, 837, 842, 847, 906]}, "(0, ζ, 0)": {"ζ = 0": [0, 0, 0, 68, 72, 85, 91, 96, 97, 107, 116, 134, 136, 138, 141, 151, 161, 164, 168, 171, 184, 188, 198, 203, 208, 218, 225, 231, 232, 250, 266, 268, 280, 280, 283, 304, 314, 358, 358, 397, 403, 448, 461, 464, 466, 475, 493, 579, 597, 736, 743, 758, 785, 835, 845, 848, 901], "ζ = 1/2*": [24, 28, 55, 62, 73, 80, 93, 96, 101, 104, 113, 130, 134, 141, 145, 153, 154, 168, 172, 174, 182, 190, 195, 202, 206, 220, 223, 231, 238, 249, 260, 267, 274, 282, 287, 305, 312, 356, 360, 398, 403, 450, 450, 460, 476, 478, 492, 572, 605, 731, 749, 755, 788, 836, 843, 848, 904], "ζ = 1": [26, 50, 52, 78, 79, 82, 88, 90, 100, 109, 112, 122, 133, 139, 143, 155, 165, 172, 173, 174, 175, 186, 197, 201, 208, 222, 227, 229, 241, 250, 252, 267, 267, 284, 290, 306, 310, 355, 362, 399, 402, 444, 453, 458, 477, 482, 492, 568, 611, 726, 752, 752, 791, 837, 842, 847, 906]}, "(0, 0, ζ)": {"ζ = 0": [0, 0, 0, 72, 73, 85, 90, 96, 98, 107, 116, 133, 135, 136, 139, 155, 162, 163, 168, 177, 184, 186, 199, 203, 207, 208, 226, 231, 232, 238, 253, 267, 280, 280, 283, 299, 314, 358, 387, 397, 403, 440, 461, 464, 474, 482, 489, 597, 646, 737, 743, 758, 759, 835, 848, 852, 867], "ζ = 1/4*": [33, 39, 56, 57, 78, 88, 93, 97, 102, 111, 121, 125, 131, 139, 139, 150, 152, 167, 169, 172, 186, 190, 196, 202, 208, 214, 222, 230, 231, 240, 254, 268, 272, 279, 284, 295, 313, 362, 386, 398, 403, 439, 459, 466, 474, 487, 488, 591, 648, 734, 742, 756, 757, 839, 844, 856, 862], "ζ = 1/2": [35, 52, 70, 76, 83, 84, 97, 99, 101, 104, 125, 130, 131, 138, 139, 142, 148, 162, 170, 175, 187, 191, 195, 199, 206, 215, 221, 226, 234, 243, 256, 264, 271, 274, 286, 291, 312, 365, 386, 399, 402, 438, 457, 470, 474, 485, 492, 584, 650, 733, 743, 752, 756, 842, 849, 851, 859]}}, "density_of_states": {"bin_width_cm-1": 50, "percent_of_modes": [3, 11, 14, 13, 12, 10, 3, 5, 4, 9, 0, 2, 2, 0, 3, 4, 4, 3, 0]}, "mean_frequency_cm-1": 321, "mean_frequency_by_element_cm-1": {"Co": 183, "Se": 246, "Cl": 186, "O": 420}, "debye_temperature_of_the_mean_frequency_K": 616, "widest_gap_cm-1": 74, "branch_groups": [{"branches": 37, "range_cm-1": [0, 318], "kinetic_energy_percent": {"O": 36, "Se": 25, "Co": 23, "Cl": 16}}, {"branches": 4, "range_cm-1": [353, 408], "kinetic_energy_percent": {"O": 78, "Se": 16}}, {"branches": 6, "range_cm-1": [438, 494], "kinetic_energy_percent": {"O": 85, "Se": 13}}, {"branches": 2, "range_cm-1": [568, 682], "kinetic_energy_percent": {"O": 87, "Se": 12}}, {"branches": 4, "range_cm-1": [722, 791], "kinetic_energy_percent": {"O": 83, "Se": 17}}, {"branches": 4, "range_cm-1": [835, 906], "kinetic_energy_percent": {"O": 88, "Se": 12}}], "zero_point_energy_meV_per_atom": 59.7, "vibrational_free_energy_meV_per_atom": {"50 K": 59, "100 K": 57, "200 K": 44, "298 K": 23, "600 K": -80, "1000 K": -271}, "vibrational_entropy_J_per_K_mol_atoms": {"50 K": 2.5, "100 K": 7.6, "200 K": 17.0, "298 K": 24.3, "600 K": 39.6, "1000 K": 51.7}, "isochoric_heat_capacity_J_per_K_mol_atoms": {"50 K": 4.6, "100 K": 10.4, "200 K": 16.7, "298 K": 19.8, "600 K": 23.3, "1000 K": 24.3}, "isochoric_specific_heat_at_298_K_J_per_g_K": 0.521, "mean_on_site_force_constant_N_per_m": {"Co": 139, "Se": 515, "Cl": 80, "O": 226}, "rms_displacement_along_one_axis_at_298_K_Å": null, "rms_displacement_along_one_axis_at_0_K_Å": null, "rms_displacement_by_axis_at_298_K_Å": null}, "ground_state": {"method": "r²SCAN+U", "program": "dft", "energy_above_hull_meV_per_atom": 0, "magnetic_order": "ferrimagnetic"}, "notes_on_the_results": {"notes": ["No mode is imaginary at the wavevectors that were calculated. Between them the interpolation dips to 18i cm⁻¹ in a few modes, which is probably its own error. Calculated directly at q = (1/2, 0, 1/4), where it gave 18i, the lowest mode is 37 cm⁻¹. The interpolation dips at q = (1/2, 1/6, −1/3) too, where there is no direct result.", "The zone's boundary is listed only where a wave doubles the cell. The softest mode there has 65% of its kinetic energy on Se and 25% on O. O moves furthest.", "The displacements are unsettled and may be far off, and the sums at 50 to 200 K are less sure than the rest, since they rest on the longest waves, which the interpolation makes too soft.", "Its d or f orbitals are ordered, and how its modes split depends on which of their states the search found.", "The dispersion's lines are in the reciprocal axes of the conventional cell, and run from Γ up to the wave that doubles the primitive cell. A point with * is interpolated, which is least sure for the lowest branches, and can make a real mode imaginary. At ζ = 0 the longitudinal modes have their shift for that direction. Here the interpolation may well make the lowest modes too soft."]}, "run_times": {"this_property": ["r²SCAN+U single point, 296 runs (spin-polarised): from 38 s (19 atoms, 80 k-points) to 6.7 min (38 atoms, 40 k-points) on 16 vCPUs, summing to 10 h.", "PBEsol+U single point, 4 runs (19 atoms, spin-polarised): from 8 s (24 k-points, light settings) to 33 s (36 k-points) on 4 vCPUs (AMD EPYC), summing to 94 s.", "PBEsol+U search for the lowest filling of the orbitals, 2 runs (19 atoms, 12 k-points, spin-polarised, light settings): 79 s to 1.9 min each on 4 vCPUs (AMD EPYC).", "PBEsol+U relaxation, 2 runs (19 atoms, spin-polarised): 47 s (36 k-points, 9 steps) and 48 s (150 k-points, 2 steps) on 16 vCPUs (AMD EPYC).", "PBEsol+U single point with band energies, 2 runs (19 atoms, 150 k-points, spin-polarised): 29 s (bands at 23 k-points) and 43 s (bands at 68 k-points) on 16 vCPUs (AMD EPYC).", "PBEsol+U DFPT permittivity and Born charges with their ground state (19 atoms, 48 k-points, 256-point k-mesh for the field's response in a reduced basis, spin-polarised): 9.0 min on 32 vCPUs (AMD EPYC).", "phonopy, phonon spectrum and thermal properties from given force constants (19 atoms): 9 s on 4 vCPUs (AMD EPYC).", "phonopy, phonon density of states from given force constants (19 atoms): 4 s on 4 vCPUs (AMD EPYC).", "phonopy, phonon dispersion from given force constants (19 atoms): 2 s on 4 vCPUs (AMD EPYC).", "Together these used 172 vCPU-hours."]}}